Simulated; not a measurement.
{"formula": "Cs2HgPtCl6", "space_group": "I4/mmm", "property": "orbital make-up of the electronic states", "method": {"name": "r²SCAN+rVV10, with Löwdin's projections of the states", "program": "our DFT code", "known_error": "In our tests on 61 crystals, our DFT code and VASP agreed within 0.05 eV on a centre and 1 point on a share nine times in ten, but another choice of orbitals often changes a share by 10 to 60% of itself, and typically moves a centre by 0.1 eV, or by 0.3 for an early metal's d and 0.7 for a metal's p."}, "notes": ["Our DFT code projects the states on free atoms' orbitals, made orthogonal by Löwdin's method, and our own script averages over energy, so counts and shares are approximate.", "A shell's centre is the mean energy of the middle 80% of its filled states, over all its element's atoms, and its marks are the means around their 10% and 90% points. Its count includes its share of the bonds, so a formally empty shell has one too.", "Energies are from the valence-band top, and states are counted down to −12 eV, or −17 for Cs 5p, Hg 5d and Cl 3p. A shell may have gaps between its marks, so its centre is a mean and needn't be a level. Weight in a distant band can pull a mark far out, and the centre too.", "The shares of the highest filled and the lowest empty state are means over any states that are degenerate with them. Those within 0.3 eV can differ, since a flatter band nearby can outweigh that state.", "The rest of the states lies in shells that aren't named, such as most elements' outer s, or in no orbital, as between the atoms. Most metals' empty p shells aren't projected on, so their neighbours' counts and shares take in part of that weight.", "The empty d shell of Cs isn't projected on, so the other atoms' shares take in part of that weight.", "These states are calculated without spin–orbit coupling, which would split Cs 5p, Hg 5d and Pt 5d.", "The remaining notes are on the crystal's structure and ground state.", "In our tests on compounds of Rh, Ir, Pd, Pt or Au with oxygen or a halogen, the gap in r²SCAN+rVV10 was typically 30 to 50% narrower than HSE06's, which may itself be too wide.", "With spin–orbit coupling a gap in r²SCAN+rVV10 is usually too narrow, so it needn't be nearer the real one than the gap without."], "values": {"filled_shells": {"Cs 5p": {"electrons_per_atom": 6.0, "centre_eV": -7.34, "lower_mark_eV": -7.5, "upper_mark_eV": -7.1}, "Hg 5d": {"electrons_per_atom": 9.9, "centre_eV": -6.65, "lower_mark_eV": -7.5, "upper_mark_eV": -4.9}, "Pt 5d": {"electrons_per_atom": 8.6, "centre_eV": -1.74, "lower_mark_eV": -4.8, "upper_mark_eV": -0.3}, "Cl 3p": {"electrons_per_atom": 5.5, "centre_eV": -2.89, "lower_mark_eV": -5.3, "upper_mark_eV": -1.3}}, "shares_within_0.3_eV_of_the_valence_band_top_percent": {"Pt 5d": 63, "Cl 3p": 25, "the rest": 12}, "shares_within_0.3_eV_of_the_conduction_band_bottom_percent": {"Cl 3p": 41, "Pt 5d": 28, "Hg 5d": 4, "the rest": 26}, "shares_of_the_highest_filled_state_percent": {"Pt 5d": 65, "Cl 3p": 19, "Hg 5d": 1, "the rest": 15}, "shares_of_the_lowest_empty_state_percent": {"Cl 3p": 42, "Pt 5d": 23, "Hg 5d": 6, "the rest": 30}}, "structure": {"cell": {"a": 7.416, "c": 10.703}, "sites": [["Cs", "4d", 0, 0.5, 0.25], ["Hg", "2a", 0, 0, 0], ["Pt", "2b", 0, 0, 0.5], ["Cl", "4e", 0, 0, 0.2194], ["Cl", "8h", 0.2795, 0.2795, 0]], "relaxed_in": "r²SCAN+rVV10", "starting_structure": "a calculated one, made by putting other elements into a structure from the Materials Project or the Crystallography Open Database and relaxing it with the learned potential PET-OMat"}, "ground_state": {"method": "r²SCAN+rVV10", "program": "our DFT code", "energy_above_hull_meV_per_atom": 31, "magnetic_order": "none"}, "notes_on_the_results": {"notes": ["The highest energy at which Cs 5p holds most of the states is −7.21 eV, and the next band begins 0.35 eV above that."]}, "run_times": {"this_property": ["Our DFT code, r²SCAN+rVV10 single point with density of states (10 atoms, 5×5×5 k-mesh, 11×11×11 k-mesh for the density of states): 36 s on 16 vCPUs (Intel Xeon)."]}}